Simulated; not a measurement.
{"formula": "CaSnO3", "space_group": "R-3", "property": "electric field gradients and quadrupole couplings", "method": {"name": "r²SCAN", "program": "dft", "known_error": "In our tests on 74 crystals, 83 quadrupole couplings of various elements lay typically 10% from the measured ones, and within 25% four times in five, though small ones can be far off."}, "notes": ["The gradients are for atoms at rest. Vzz is the tensor's principal value of largest size. A coupling is the size of eQVzz/h, for the isotope's tabulated quadrupole moment Q (Stone, IAEA, INDC(NDS)-0833, 2021).", "Spin–orbit coupling is left out, which can move the gradients at and beside Sn. In our tests it moved some heavy elements' by next to nothing, and Bi's in Bi₂Se₃ by over half.", "The remaining notes are on the crystal's structure and ground state.", "A real form can lie above another if it is made at high pressure or temperature. DFT can also misrank two forms, as r²SCAN puts rutile above anatase, and hcp Co above bcc.", "The gap in r²SCAN is typically 20 to 30% too narrow, by our tests."], "caution": "Some of these results are doubtful; see the notes after them.", "values": {"sites": {"Ca": {"Vzz_1e21_V_per_m2": 0.8, "asymmetry": 0.0, "isotope": "43Ca", "quadrupole_coupling_size_MHz": 0.788, "highest_NQR_line_MHz": 0.169}, "Sn": {"Vzz_1e21_V_per_m2": 3.14, "asymmetry": 0.0}, "O": {"Vzz_1e21_V_per_m2": -5.7, "asymmetry": 1.0, "isotope": "17O", "quadrupole_coupling_size_MHz": 3.53, "highest_NQR_line_MHz": 0.934}}}, "structure": {"cell": {"a": 5.502, "c": 15.302}, "sites": [["Ca", "6c", 0, 0, 0.1376], ["Sn", "6c", 0, 0, 0.3456], ["O", "18f", 0.0196, 0.3885, 0.924]], "relaxed_in": "r²SCAN", "starting_structure": "a measured one from the Crystallography Open Database"}, "ground_state": {"method": "r²SCAN", "program": "dft", "energy_above_hull_meV_per_atom": 13, "magnetic_order": "none"}, "notes_on_the_results": {"notes": ["By Löwdin's projections, O's p orbital along the axis of Vzz holds 1.80 electrons, and the two across it 1.64 each on average. These counts move charge from anions to cations, so they compare only between sites with like neighbours, and to about 0.03 electron. So small an imbalance says little about the gradient.", "Where the asymmetry is near 1, Vzz's sign and axis say little.", "The remaining notes are on the crystal's structure and ground state.", "The crystal lies 13 meV per atom above another structure of this formula, a measured one (COD 9015404) in space group Pnma."]}, "run_times": {"this_property": ["r²SCAN single point with electric field gradients (10 atoms, 320 k-points): 8 s on 4 vCPUs (AMD EPYC).", "r²SCAN single point (10 atoms, 320 k-points): 10 s on 4 vCPUs (AMD EPYC).", "Together these used 72 vCPU-seconds."]}}